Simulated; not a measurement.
{"formula": "UTeF", "space_group": "P-6m2", "property": "plasma frequency and Fermi velocity", "method": {"name": "r²SCAN", "program": "The DFT code and BoltzTraP2 26.3.1", "known_error": "In our tests on 28 metals, its plasma frequencies missed the measured ones by 13% in the median and were mostly too high, most of all in the magnets Fe and FeSn, at 1.7 and 2.6 times the measured."}, "notes": ["BoltzTraP2 interpolated the bands from 6136 irreducible k-points. The sums over the Fermi surface are at 300 K, without spin–orbit coupling. The plasma frequency is Drude's, unscreened. All electrons are taken to have one mean free path λ, which isn't calculated. Correlations that make electrons heavier are left out.", "In reality an actinide's 5f bands are much changed by spin–orbit coupling and by correlation, which are left out, so these figures are only a rough guide wherever those bands reach the Fermi level.", "These are the figures of the magnetic order that is given, and can change much with that order.", "The remaining notes are on the crystal's structure and ground state.", "A partly filled 5f shell has several states in r²SCAN, and a calculation can end in one that is up to 0.1 eV per atom above the lowest, with another gap and another ranking of the magnetic orders. In our tests, r²SCAN's volumes for metals with moments on uranium ran from 4% too small to 7% too large.", "DFT can miss strong correlation in the 5f bands of uranium, so the real states at the Fermi level may be quite different.", "Without a U, r²SCAN can turn an insulating oxide or halide with moments into a metal.", "r²SCAN can give a metal moments that are too large, or that the real one lacks, and can choose the wrong order."], "caution": "Some of these results are doubtful; see the notes after them.", "structure": {"cell": {"a": 4.287, "c": 4.412}, "sites": [["U", "1a", 0, 0, 0], ["Te", "1d", "1/3", "2/3", 0.5], ["F", "1e", "2/3", "1/3", 0]], "relaxed_in": "r²SCAN", "starting_structure": "a calculated one from the Alexandria database"}, "values": {"plasma_frequency_eV": 0.4, "rms_fermi_velocity_1e5_m_per_s": 2.11, "resistivity_times_mean_free_path_1e-16_ohm_m2": 743, "lowest_plasma_frequency_eV": 0.27, "highest_plasma_frequency_eV": 0.58, "resistivity_times_mean_free_path_along_best_axis_1e-16_ohm_m2": 374, "resistivity_times_mean_free_path_along_worst_axis_1e-16_ohm_m2": null, "spin_polarisation_of_current_percent": 77}, "ground_state": {"method": "r²SCAN", "program": "dft", "energy_above_hull_meV_per_atom": 0, "magnetic_order": "ferromagnetic", "kind_of_order_is_decided_in_this_method": false}, "notes_on_the_results": {"notes": ["The plasma frequency is 0.27 eV in the ab plane and 0.58 along c, with a root mean square of 0.40.", "The resistivity times λ is 1500 × 10⁻¹⁶ Ω m² in the ab plane and 374 along c, with a harmonic mean of 743. A product of over 999 isn't given as a value, since it is only rough, and the k-mesh's noise can make it far too low.", "The mean plasma frequency is 0.38 eV for the majority spin and 0.14 eV for the minority spin, which add in squares. In these sums the two spins have 0.03 and 0.00 states per eV and atom. With one relaxation time, the current's spin polarisation is 77%, in favour of the majority spin.", "In this method it has few carriers, whose number rests on a slight overlap of the bands, so these figures are only rough.", "The remaining notes are on the crystal's structure and ground state.", "The ground state's moments on uranium are the spins alone, without the orbital moments that spin–orbit coupling brings. The real moments on uranium, and their order, may be quite different, and in many such metals they vanish.", "A distortion to a lower symmetry strains the crystal by up to 0.3% and shifts atoms by up to 0.04 Å, which is averaged out in the structure that is given.", "Spin–orbit coupling takes the ground state's density of states at the Fermi level from 0.05 to 0.20 per eV per atom."]}, "run_times": {"this_property": ["r²SCAN single point with band energies, 23 runs (12 atoms, 320 k-points, spin-polarised): from 2.2 min (bands at 320 k-points) to 25 min (bands at 558 k-points) on 16 vCPUs, summing to 3.5 h.", "BoltzTraP2, band interpolation and Boltzmann transport, 5 runs (12 atoms, 17 bands): from 4 s (340 irreducible k-points) to 34 s (2,232 irreducible k-points) on 4 vCPUs (AMD EPYC), summing to 58 s.", "BoltzTraP2, band interpolation and Boltzmann transport (12 atoms, 17 bands, 6,136 irreducible k-points): 1.7 min on 32 vCPUs (AMD EPYC).", "Together these used 56 vCPU-hours."]}}